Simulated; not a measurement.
{"formula": "K3Ag2PbCl9", "space_group": "P-3m1", "property": "relaxed structure and formation energy", "method": {"name": "r²SCAN+rVV10", "program": "our DFT code", "known_error": "On compounds with a large volume per atom in our tests, it missed measured formation enthalpies by 0.06 eV per atom and volumes by 1.7% on average. Its competing phases and elements may have used any of our builds. Put on one zero, their energies agreed within 0.13 meV per atom in nine of ten, but about one magnetic run in fifty ended in another state."}, "notes": ["A learned potential took the relaxation's first steps, and DFT finished it. No distortion of lower symmetry was looked for, except any that an order of spins or orbitals brings, so the crystal may be unstable against one.", "The values with spin–orbit coupling rest on a further run, with no atom moved. All the others leave it out. In our tests on six compounds, our DFT code and VASP differed by 0.01 eV per atom on average in the coupling's effect on the formation energy.", "The hull is built from a list of measured and predicted phases of these elements, in the same method. Most of those were relaxed by a learned potential and then loosely by DFT, which in a few left the potential's cell as it was.", "In our tests the cohesive energies of 22 transition metals missed by 0.4 eV per atom on average, and a compound carries its elements' errors in proportion.", "Without spin–orbit coupling, which lowers free atoms of Tl, Pb, Bi and Po, the cohesive energy is too high.", "The states at the Fermi level are averaged over about 0.1 eV.", "A label such as K1 counts that element's sites, in the structure's order.", "The formation energy is relative to bcc K, fcc Ag, fcc Pb and Cl₂ molecules.", "Our list of phases has no other structure of this formula, so none was compared."], "caution": "Some of these results are doubtful; see the notes after them.", "structure": {"cell": {"a": 7.287, "c": 9.132}, "sites": [["K", "1a", 0, 0, 0], ["K", "2d", "1/3", "2/3", 0.2814], ["Ag", "2d", "1/3", "2/3", 0.8409], ["Pb", "1b", 0, 0, 0.5], ["Cl", "3e", 0.5, 0, 0], ["Cl", "6i", 0.1692, 0.8308, 0.6746]], "relaxed_in": "r²SCAN+rVV10", "before_relaxation": {"source": "a calculated one from the Alexandria database", "space_group": "P-3m1", "cell": {"a": 7.427, "c": 9.306}, "sites": [["K", "1a", 0, 0, 0], ["K", "2d", "1/3", "2/3", 0.2774], ["Ag", "2d", "1/3", "2/3", 0.8401], ["Pb", "1b", 0, 0, 0.5], ["Cl", "3e", 0.5, 0, 0], ["Cl", "6i", 0.1687, 0.8313, 0.6755]]}}, "values": {"formation_energy_eV_per_atom": -1.429, "energy_above_hull_meV_per_atom": 58, "cohesive_energy_eV_per_atom": 3.03, "band_gap_eV": 0.0, "states_at_fermi_level_per_eV_per_atom": 0.34, "unenhanced_sommerfeld_coefficient_mJ_per_K2_per_mol_of_atoms": 0.8, "density_g_per_cm3": 3.4, "volume_Å3_per_atom": 27.99, "magnetic_order": "none", "formation_energy_with_spin_orbit_eV_per_atom": -1.411, "band_gap_with_spin_orbit_eV": 0.0, "states_at_fermi_level_with_spin_orbit_per_eV_per_atom": 0.33, "dimensions_of_bonding": 3, "is_polar": false, "nearest_neighbours_Å": {"Ag–Cl": 2.56, "Pb–Cl": 2.67, "K–Cl": 3.32}, "neighbours": {"K1": "12 Cl (6 at 3.64 and 6 at 3.66 Å) [KCl₁₂ cuboctahedron]", "K2": "9 Cl (3 at 3.32 and 6 at 3.67 Å) [3 more Cl at 4.15 Å]", "Ag": "6 Cl (3 at 2.56 and 3 at 2.57 Å) [AgCl₆ octahedron]", "Pb": "6 Cl at 2.67 Å [PbCl₆ octahedron]", "Cl1": "2 Ag at 2.56 Å (180° apart) and 4 K (2 at 3.32 and 2 at 3.64 Å)", "Cl2": "1 Ag at 2.57 Å, 1 Pb at 2.67 Å (Ag–Cl–Pb 180°) and 3 K (1 at 3.66 and 2 at 3.67 Å)"}, "lowest_mixture_of_other_formulas": [{"formula": "KAgCl3", "space_group": "Pnma", "share_of_atoms": 0.667, "formation_energy_eV_per_atom": -1.326, "structure_is_from": "Alexandria"}, {"formula": "KPb2Cl5", "space_group": "P2_1/c", "share_of_atoms": 0.213, "formation_energy_eV_per_atom": -1.688, "structure_is_from": "the Materials Project"}, {"formula": "K3PbCl5", "space_group": "Pnma", "share_of_atoms": 0.12, "formation_energy_eV_per_atom": -2.026, "structure_is_by_analogy": true}], "energy_above_that_mixture_meV_per_atom": 58}, "notes_on_the_results": {"notes": ["Through its 6 Cl, Ag shares corners with 3 Ag (Ag–Cl–Ag 180°) and 3 Pb. Through its 6 Cl, Pb shares corners with 6 Ag. That count leaves out K.", "No lower state came from starting with parallel or opposed spins. The first, coarse run had moments, which died in the relaxation.", "Its Fermi level lies about 1.0 eV below a gap of about 2.5 eV, with 2 holes between them for every 15 atoms.", "In our runs, under 1% of the halogen-rich crystals that began from a measured structure were metals without moments. So the real crystal may distort, split its valences or take moments, and have a gap, though HSE06 seldom opened one in such a metal's own structure."]}, "run_times": {"relaxation_and_ground_state": ["The learned potential PET-MAD, first guess at the structure, which DFT may not use (15 atoms): 14 s on 4 vCPUs (AMD EPYC).", "Our DFT code, r²SCAN+rVV10 single point, 2 runs (15 atoms): 17 s (4×4×4 k-mesh, light settings) and 37 s (18 k-points, spin-polarised) on 4 vCPUs (Intel Xeon).", "Our DFT code, r²SCAN+rVV10 single point, 13 runs (spin-polarised, light settings): from 7 s (15 atoms, 4×4×4 k-mesh) to 33 s (30 atoms, 32 k-points) on 16 vCPUs (Intel Xeon), summing to 4.0 min.", "Our DFT code, r²SCAN+rVV10 relaxation, 3 runs (15 atoms): from 12 s (288 k-points, 3 steps) to 31 s (100 k-points, spin-polarised, 6 steps) on 16 vCPUs (Intel Xeon), summing to 63 s.", "Our DFT code, r²SCAN+rVV10 single point with band energies (15 atoms, 144 k-points, bands at 74 k-points): 17 s on 16 vCPUs (Intel Xeon).", "Our DFT code, r²SCAN+rVV10 single point with density of states (15 atoms, 4×4×4 k-mesh, 8×8×8 k-mesh for the density of states): 22 s on 16 vCPUs (Intel Xeon).", "Our DFT code, r²SCAN+rVV10+SOC single point with density of states (15 atoms, 4×4×4 k-mesh, 8×8×8 k-mesh for the density of states): 50 s on 16 vCPUs (Intel Xeon).", "Together these used 1.8 vCPU-hours."]}}